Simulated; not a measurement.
{"formula": "CuSc7Cl12", "space_group": "R-3", "property": "relaxed structure and formation energy", "method": {"name": "r²SCAN", "program": "dft", "known_error": "On oxides and halides in our tests, it missed measured formation enthalpies by 0.07 eV per atom and volumes by 1% on average. Its competing phases and elements may have used any of our builds. Put on one zero, their energies agreed within 0.13 meV per atom in nine of ten, but about one magnetic run in fifty ended in another state."}, "notes": ["A learned potential took the relaxation's first steps, and DFT finished it. No distortion of lower symmetry was looked for, except any that an order of spins or orbitals brings, so the crystal may be unstable against one.", "The hull is built from a list of measured and predicted phases of these elements, in the same method. Most of those were relaxed by a learned potential and then loosely by DFT, which in a few left the potential's cell as it was.", "In our tests the cohesive energies of 22 transition metals missed by 0.4 eV per atom on average, and a compound carries its elements' errors in proportion.", "The states at the Fermi level are averaged over about 0.1 eV.", "A label such as Sc1 counts that element's sites, in the structure's order.", "The formation energy is relative to fcc Cu, hcp Sc (ferromagnetic in r²SCAN, unlike the real metal; the moments lower that metal by about 40 meV per Sc atom) and Cl₂ molecules.", "Our list of phases has no other structure of this formula, so none was compared.", "Without a U, r²SCAN can turn an insulating oxide or halide with moments into a metal.", "r²SCAN can give a metal moments that are too large, or that the real one lacks, and can choose the wrong order."], "structure": {"cell": {"a": 13.28, "c": 9.013}, "sites": [["Cu", "3a", 0, 0, 0], ["Sc", "3b", 0, 0, 0.5], ["Sc", "18f", 0.0455, 0.1699, 0.8427], ["Cl", "18f", 0.0239, 0.5851, 0.6604], ["Cl", "18f", 0.0488, 0.1773, 0.3359]], "relaxed_in": "r²SCAN", "before_relaxation": {"source": "a guess, made by putting other elements into another crystal's structure, and relaxing or resizing it with learned potentials", "space_group": "R-3", "cell": {"a": 13.342, "c": 9.042}, "sites": [["Cu", "3a", 0, 0, 0], ["Sc", "3b", 0, 0, 0.5], ["Sc", "18f", 0.0455, 0.1707, 0.8434], ["Cl", "18f", 0.0234, 0.5861, 0.6584], ["Cl", "18f", 0.0477, 0.1744, 0.3392]]}}, "values": {"formation_energy_eV_per_atom": -2.025, "energy_above_hull_meV_per_atom": 0, "cohesive_energy_eV_per_atom": 4.41, "band_gap_eV": 0.0, "states_at_fermi_level_per_eV_per_atom": 0.36, "unenhanced_sommerfeld_coefficient_mJ_per_K2_per_mol_of_atoms": 0.86, "density_g_per_cm3": 2.91, "volume_Å3_per_atom": 22.94, "magnetic_order": "antiferromagnetic", "kind_of_order_is_decided_in_this_method": true, "net_moment_μB_per_formula_unit": 0.0, "dimensions_of_bonding": 3, "is_polar": false, "nearest_neighbours_Å": {"Cu–Sc": 2.47, "Sc–Cl": 2.57}, "neighbours": {"Cu": "6 Sc at 2.47 Å [octahedron]", "Sc1": "6 Cl at 2.57 Å [ScCl₆ octahedron]", "Sc2": "1 Cu at 2.47 Å and 5 Cl at 2.58 to 2.68 Å", "Cl1": "3 Sc (1 at 2.58, 1 at 2.63 and 1 at 2.68 Å)", "Cl2": "3 Sc (1 at 2.57, 1 at 2.61 and 1 at 2.63 Å)"}, "shortest_distances_of_other_pairs_Å": {"Sc–Sc": 3.48}, "lowest_mixture_of_other_formulas": [{"formula": "Sc2Cl3", "space_group": "Pbam", "share_of_atoms": 0.625, "formation_energy_eV_per_atom": -2.037, "structure_is_from": "our own calculations"}, {"formula": "ScCl3", "space_group": "R-3", "share_of_atoms": 0.3, "formation_energy_eV_per_atom": -2.446, "structure_is_from": "the Materials Project"}, {"formula": "ScCu2", "space_group": "I4/mmm", "share_of_atoms": 0.075, "formation_energy_eV_per_atom": -0.245, "structure_is_from": "the Materials Project"}], "energy_above_that_mixture_meV_per_atom": 0}, "notes_on_the_results": {"notes": ["Through its 6 Cl, Sc1 shares edges with 6 Sc. Through its 5 Cl, Sc2 shares edges with 2 Sc, and corners with 6 Sc (Sc–Cl–Sc 84 to 179°). That count leaves out Cu.", "The relaxed crystal is itself among the listed phases, one built by analogy with a form of CoSc₇Cl₁₂.", "Its Fermi level lies about 0.4 eV above a gap of about 0.3 eV, with 4 electrons between them for every 40 atoms."]}, "run_times": {"relaxation_and_ground_state": ["The learned potential PET-MAD, first guess at the structure, which DFT may not use (20 atoms): 11 s on 4 vCPUs (Intel Xeon).", "r²SCAN single point, 3 runs (20 atoms): from 18 s (54 k-points, light settings) to 31 s (3×3×3 k-mesh, spin-polarised) on 4 vCPUs (Intel Xeon), summing to 71 s.", "r²SCAN single point, 9 runs (spin-polarised): from 5 s (20 atoms, 3×3×3 k-mesh, light settings) to 41 s (40 atoms, 108 k-points) on 16 vCPUs, summing to 2.5 min.", "r²SCAN relaxation (20 atoms, 100 k-points, spin-polarised, 5 steps): 34 s on 16 vCPUs (Intel Xeon).", "r²SCAN single point with band energies (40 atoms, 108 k-points, bands at 175 k-points, spin-polarised): 4.8 min on 16 vCPUs (Intel Xeon).", "Together these used 2.2 vCPU-hours."]}}